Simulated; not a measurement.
{"formula": "K2MgH4", "space_group": "I4/mmm", "property": "point defect", "of": {"defect": "interstitial K"}, "method": {"name": "DD-RSH-CAM supercell at one k-point, with the atoms held where r²SCAN left them after a search in PBEsol, and corrected for its size", "program": "VASP 6.6.1, with our DFT code for the band gap and the permittivities, and pydefect 0.10.1 for the correction"}, "notes": ["Charges from +1 to −1 were calculated, in a supercell of 63 atoms whose images lie 10.9 Å apart. There, at one mean-value k-point, away from Γ, VASP relaxed six defect structures with PBEsol, and then, with r²SCAN, the best at each charge that the defect held. A relaxation stops, often at its first step in the second functional, once it is predicted to gain under 4 meV more in the first or 8 meV in the second, and that gain is counted. One that runs out of steps may have up to 50 meV left. The size correction (after Kumagai and Oba) uses a static permittivity of 6.4 to 7.6 by axis.", "Only its likeliest places were calculated, so a lower one may have been missed.", "The remaining notes are on the crystal's structure and ground state.", "The gap in r²SCAN is typically 20 to 30% too narrow, by our tests."], "caution": "Some of these results are doubtful; see the notes after them.", "structure": {"cell": {"a": 4.009, "c": 13.529}, "sites": [["K", "4e", 0, 0, 0.3558], ["Mg", "2a", 0, 0, 0], ["H", "4c", 0, 0.5, 0], ["H", "4e", 0, 0, 0.1479]], "relaxed_in": "r²SCAN", "starting_structure": "a measured one, of the deuterated compound, from the Crystallography Open Database"}, "values": {"stable_charges": null, "transition_levels": null}, "ground_state": {"method": "r²SCAN", "program": "our DFT code", "energy_above_hull_meV_per_atom": 0, "magnetic_order": "none"}, "notes_on_the_results": {"notes": ["VASP then ran DD-RSH-CAM on three of the defect's structures and on the perfect cell, with the atoms held. Those are the states that were stable in r²SCAN or might become so, and the hybrid hasn't tested any other charge. The valence-band top is the perfect cell's highest level, moved by r²SCAN's step from its k-point to the true top, and the gap of 6.1 eV is DD-RSH-CAM's by our DFT code. DD-RSH-CAM's share of exact exchange falls from 100% at short range to 34% at long range, which is the inverse of the crystal's electronic permittivity, and is half way between at 0.4 Å.", "Its levels in DD-RSH-CAM aren't settled, since at a charge of 0 and −1 a carrier has a wide orbital, which in so small a cell gains up to 0.6 eV too much by exchange with itself.", "Counting from the valence-band top, the study from r²SCAN's energies, in HSE06's gap of 4.5 eV, has (+1/0) at 4.15 eV. That puts (+1/0) 0.37 eV below HSE06's conduction-band bottom.", "These further numbers aren't settled. By DD-RSH-CAM's own states, at +1, 0 and −1, (+1/0) lies 0.94 eV below the conduction-band bottom, and (0/−1) lies 0.34 eV below the conduction-band bottom. The energy of so spread an electron depends on the cell. At its one k-point, the perfect crystal's lowest empty level lies 0.29 eV above the conduction-band bottom, and the electron gains up to 0.60 eV by exchange with itself."], "on_the_method": {"known_error": "This sort of defect wasn't checked systematically, but donors' levels deeper than 0.1 eV were 0.4 eV from measured ones on average, and anion vacancies' 0.2 eV."}}, "run_times": {"this_property": ["Our DFT code, r²SCAN DFPT permittivity and Born charges with their ground state (7 atoms, 100 k-points, further k-points of its own for the field's response): 11 s on 4 vCPUs (AMD EPYC).", "Our DFT code, RPA@r²SCAN dielectric matrix at one q-point with its ground state (7 atoms, 9 k-points, 976 empty bands, 150 eV screening cutoff): 8 s on 16 vCPUs (AMD EPYC).", "Our DFT code, DD-RSH-CAM single point (7 atoms, 75 k-points): 13 s on 16 vCPUs (Intel Xeon).", "Our DFT code, DD-RSH-CAM's screened stand-in single point with band energies (7 atoms, 75 k-points, bands at 5 k-points): 23 s on 16 vCPUs (AMD EPYC).", "Our DFT code, r²SCAN single point (7 atoms, 100 k-points): 4 s on 4 vCPUs (AMD EPYC).", "Our DFT code, HSE06 single point with band energies (7 atoms, 75 k-points, bands at 5 k-points): 17 s on 16 vCPUs (AMD EPYC).", "Our DFT code, r²SCAN single point with band energies (7 atoms, 147 k-points, bands at 4 k-points): 4 s on 4 vCPUs (AMD EPYC).", "Our DFT code, r²SCAN DFPT Γ-point phonons, permittivity and Born charges with their ground state (7 atoms, 100 k-points, further k-points of its own for the field's response): 17 s on 4 vCPUs (AMD EPYC).", "pydefect, finite-size charge corrections, 9 runs: 2 to 3 s each on 4 vCPUs, summing to 20 s.", "Its runs, timed or not, include those on the perfect crystal, and the semilocal search for the defect's structures."]}}